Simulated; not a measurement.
{"formula": "Sc2CoIr", "space_group": "P4/mmm", "property": "orbital make-up of the electronic states", "method": {"name": "r²SCAN, with Löwdin's projections of the states", "program": "our DFT code", "known_error": "In our tests on 61 crystals, our DFT code and VASP agreed within 0.05 eV on a centre and 1 point on a share nine times in ten, but another choice of orbitals often changes a share by 10 to 60% of itself, and typically moves a centre by 0.1 eV, or by 0.3 for an early metal's d and 0.7 for a metal's p."}, "notes": ["Our DFT code projects the states on free atoms' orbitals, made orthogonal by Löwdin's method, and our own script averages over energy, so counts and shares are approximate.", "A shell's centre is the mean energy of the middle 80% of its filled states, over all its element's atoms, and its marks are the means around their 10% and 90% points. Its count includes its share of the bonds, so a formally empty shell has one too.", "Energies are from the Fermi level, and states are counted down to −12 eV, or −17 for Sc 3d. A shell may have gaps between its marks, so its centre is a mean and needn't be a level. Weight in a distant band can pull a mark far out, and the centre too.", "Densities of states are of both spins, and are converged to about 5%, except beside narrow peaks and in dips. Those at the Fermi level are averaged over about 0.1 eV, so beside a steep edge they take in its tail.", "The d shell of Sc is wide enough to take in part of the neighbours' states, so its weight in the filled states and at the Fermi level can be too high.", "These states are calculated without spin–orbit coupling, which would split Ir 5d.", "The remaining notes are on the crystal's structure and ground state.", "r²SCAN puts the magnetic metals Cr, Fe and Co too low in energy beside many of their compounds, so one that has been made can seem unstable, most of all where that element is among its competing phases.", "r²SCAN can give a metal moments that are too large, or that the real one lacks, and can choose the wrong order."], "caution": "Some of these results are doubtful; see the notes after them.", "values": {"filled_shells": {"Sc 3d": {"electrons_per_atom": 1.9, "centre_eV": -2.21, "lower_mark_eV": -4.1, "upper_mark_eV": -0.7}, "Co 3d": {"electrons_per_atom": 7.9, "centre_eV": -1.73, "lower_mark_eV": -2.9, "upper_mark_eV": -0.8}, "Ir 5d": {"electrons_per_atom": 8.1, "centre_eV": -2.86, "lower_mark_eV": -4.1, "upper_mark_eV": -1.5}}, "states_at_the_fermi_level_per_eV_per_atom": 0.24, "mean_states_per_eV_per_atom_in_ranges_from_the_fermi_level": {"−1.5 to 0 eV": 1.03, "−0.3 to 0 eV": 0.27, "0 to 0.3 eV": 0.26, "0 to 1.5 eV": 0.44}, "shares_at_the_fermi_level_percent": {"Sc 3d": 37, "Ir 5d": 12, "Co 3d": 11, "the rest": 40}, "states_at_the_fermi_level_per_eV_per_atom_of_its_element": {"Sc 3d": 0.18, "Co 3d": 0.11, "Ir 5d": 0.12}}, "structure": {"cell": {"a": 3.166, "c": 6.412}, "sites": [["Sc", "2g", 0, 0, 0.2443], ["Co", "1c", 0.5, 0.5, 0], ["Ir", "1d", 0.5, 0.5, 0.5]], "relaxed_in": "r²SCAN", "starting_structure": "a calculated one from the Open Quantum Materials Database"}, "ground_state": {"method": "r²SCAN", "program": "our DFT code", "energy_above_hull_meV_per_atom": 36, "magnetic_order": "ferrimagnetic"}, "notes_on_the_results": {"notes": ["Within 1.5 eV of the Fermi level the density of states, per eV and atom and averaged over about 0.1 eV, is highest (1.68) at −1.25 eV. Within 1.5 eV of the Fermi level it is lowest (0.24) at +0.05 eV.", "The rest of the states lies in shells that aren't named, such as most elements' outer s, or in no orbital, as between the atoms. At the Fermi level it is so large that the named shells are a poor description. Most metals' empty p shells aren't projected on, so their neighbours' counts and shares take in part of that weight.", "The remaining notes are on the crystal's structure and ground state.", "The crystal lies 36 meV per atom above another structure of this formula, one from the Materials Project in space group Fm-3m."]}, "run_times": {"this_property": ["Our DFT code, r²SCAN single point with density of states (4 atoms, 726 k-points, 4,410-point k-mesh for the density of states, spin-polarised): 49 s on 4 vCPUs (AMD EPYC)."]}}